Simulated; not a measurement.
{"property": "core-level binding energies and their shifts (XPS)", "surface": "bare GaN(10-10)", "species": "SiH(NMe2)3 (tris(dimethylamino)silane), after a reaction on the surface. It is split into C4H13N2Si (bonded to the surface's Ga and N) and C2H6N (bonded to the surface's Ga). Within the adsorbate 1 Si–N bond opened.", "structure_from": "r²SCAN+rVV10 in our DFT code relaxed it, after a search with a learned potential. That search was for the whole adsorbate and met this product on the way, so other products may lie lower, and the barrier to it wasn't calculated. In that functional it lies at -3.47 eV from the clean slab and the free adsorbate.", "series": ["Core levels of the products of the adsorption of SiH(NMe2)3 on the bare nonpolar faces of hexagonal semiconductors, changing the compound"], "slab": "The slab was cut from the bulk crystal, with 4 bilayers and a bare, relaxed back. The lowest 2 are held. Here its cell has 48 Ga, 51 N, Si, 19 H and 6 C in all, on 0.99 nm², which makes 1.01 of the added species per nm².", "definition": "A binding energy is the energy that takes one electron out of that atom's core shell, with the other electrons relaxed and the nuclei held, as in the main line of an X-ray photoelectron spectrum (XPS). It counts from the clean face's vacuum level, with the substrate's own lines held where they are on the clean face, as spectra are aligned in practice. A measured spectrum counts from the sample's Fermi level, and so lies several eV lower, so it's the distances between the lines here, the substrate's included, that compare with one. A shift is this line less the other, so that a positive one is a higher binding energy. Its initial-state part is the change in the depth of the shell's Kohn–Sham level without a hole, and its final-state part is the rest, which is negative where the hole is better screened. Satellites, multiplets and vibrations are left out.", "method": "Plane-wave PAW DFT in VASP 6.6.1, in r²SCAN, HSE06 and PBEsol, all on that one structure, with a cutoff of 450 eV, real-space projectors, Gaussian smearing of 0.05 eV, the Γ point, and the Coulomb kernel cut off across the vacuum. The PAW files are Ga_d, N_GW, Si_GW, H and C. Each energy is the difference of two self-consistent total energies, with and without the hole (ΔSCF). The hole is spherical and has no spin, and the rest of the core is frozen. The runs have no spin. The electron leaves the slab. Our own classical correction turns the thin slab, with a hole in every cell, into a thick solid with one hole. It treats the hole as a charge in a layered dielectric (after Komsa and Pasquarello, Phys. Rev. Lett. 110, 095505, 2013), whose permittivity is the slab's own answer to a field in r²SCAN. With a hole the bands' fillings are held, with few or no empty bands, so VASP's warnings of too few bands and of their order are expected. The energy is minimised until a step gains under 3 meV, or for at most 16 steps (twice, if those still gain over 30), in PBEsol from the ground state's orbitals, and then in each other functional from the last one's. That aims at the state which grows out of the ground state, though where the hole pulls an empty level down, electrons can drift into it. Charges are Bader's, from critic2, and count the hole's own. They're only a rough guide to a shift, since a hole makes its atom's basin swell, and the border between two atoms of one element moves easily. So a species' gain of Bader electrons overstates what the hole draws from the slab, most of all where its atom is bonded to the surface. A bond here is a distance within about 0.4 Å of the sum of two covalent radii. For H that is 0.3 Å, so a line's fragment may be named without an H that bridges to the surface.", "scale": "The calculation gives only differences, so each functional is made to match one measured line of each element, which no shift depends on: Si 2p3/2 at 107.1 eV in SiH4 gas (our estimate from the 107.3 eV that Ozaki et al., 2016 give for Si 2p, which we take for the doublet's centre); N 1s at 405.52 eV in NH3 gas (as given by Jana and Herbert, 2023); C 1s at 290.84 eV in CH4 gas (as given by Wang and Chong, 2025); Ga 2p3/2 at 1116.4 eV from the Fermi level in gallium (as given by the X-Ray Data Booklet), with HSE06 made to match r²SCAN on GaMe3 gas instead. ", "known_errors": "Our lab check was on OH, water and small molecules on oxides, half of them on TiO₂. r²SCAN missed 14 measured shifts between two lines of one element in one sample by 0.30 eV on average, or 11% of their mean size (HSE06 by 0.31 eV and PBEsol by 0.29 eV), and by 1.1 at most, and had the right sign in 14 of the 14 of 0.2 eV or more. It missed 4 distances between lines of unlike elements by 0.34 eV on average, or 0.16% (HSE06 by 0.26 eV and PBEsol by 0.53 eV), and by 0.5 at most. That met our own marks. It had no case like this one, with such a species on this sort of substrate, so these values' errors may be larger. The scale of Ga is set in a metallic crystal, and carries over to other materials less well. On such scales r²SCAN's binding energies of gases were off from measurements by -0.1 to +0.1 eV for Sn, -1.2 to -0.3 eV for Ti, -1.1 to -0.3 eV for Cr, +0.3 to +0.4 eV for Fe and +0.2 to +0.9 eV for Co (at most 0.3%), and no other element was tested. A distance between such a line and another element's has that error too, and shifts between like compounds should be surer. On the molecules by which we chose the PAW files, r²SCAN's shifts differed on average from those of all-electron PySCF, whose whole core relaxes, by 0.18 eV for Si (7%; 6 molecules; 0.11 eV in the final-state part alone), 0.04 eV for N (1%; 8 molecules; 0.02 eV in the final-state part alone), 0.05 eV for C (1%; 10 molecules; 0.03 eV in the final-state part alone) and 0.04 eV for Ga (2%; 4 molecules; 0.29 eV in the final-state part alone). In tests on a few insulators and semiconductors, a line moved by 0.03 eV on average and 0.16 at most with the holes twice as far apart, at the same coverage (21 holes, in PBEsol); by 0.03 eV on average and 0.10 at most with a thicker slab (9 holes, in PBEsol); by 0.01 eV on average and 0.08 at most with a finer k-mesh (15 holes, in PBEsol); by 0.03 eV on average and 0.13 at most with a cutoff of 600 eV and exact projectors (9 holes, in r²SCAN). Between our thin slabs of one compound, the distance of the substrate's own lines from each other varies by up to about 0.4 eV (0.7 in SrTiO₃). No shift of a surface species from a free molecule was checked against measurements, and such a one also has the error of the face's vacuum level. The lines are for this coverage, and include the field of the species in the other cells. In three PBEsol tests outside metals, a quarter of the coverage moved a line by 0.14 to 0.37 eV, or 14 to 27% of the species' change to the vacuum level. A line also depends on its structure: bonds 0.02 Å shorter moved one molecule's Hf 4f by 0.22 eV.", "substrate": {"about": "Its own lines are of a hole on one atom near the clean slab's middle, which is only 5 Å under its outermost atoms, moved by their initial-state shifts to the mean of that element's atoms there.", "binding_energy_eV": {"Ga 2p3/2": {"r²SCAN": 1121.56, "HSE06": 1121.52, "PBEsol": 1121.49}, "N 1s": {"r²SCAN": 401.79, "HSE06": 401.79, "PBEsol": 402.08}}, "electronic_permittivity_in_the_slab's_middle_in_r²SCAN": 5.9, "change_of_the_vacuum_level_from_the_clean_face's_in_r²SCAN_eV": -1.0}, "lines": [{"line": "Si 2p3/2", "atom": "Si1", "which_is": "Si in C4H13N2Si, bonded to H and 2 N, and to N of the surface", "atoms_like_it_with_itself": 1, "bond_lengths_ang": {"H": [1.47], "N": [1.71, 1.89], "surface N": [1.75]}, "height_over_the_clean_face's_outermost_heavy_atom_ang": 1.8, "binding_energy_eV": {"r²SCAN": 106.5, "HSE06": 106.52, "PBEsol": 106.4}, "shifts": [{"from": "free SiH(NMe2)3's Si bonded to H and 3 N", "eV": {"r²SCAN": 0.34, "HSE06": 0.32, "PBEsol": 0.31}, "initial-state_part_in_r²SCAN_eV": 1.78, "final-state_part_in_r²SCAN_eV": -1.44}], "in_r²SCAN": {"bader_charge_without_and_with_the_hole_e": [2.92, 2.58], "species'_gain_of_bader_electrons_with_the_hole": 0.42, "correction_for_the_hole's_images_already_included_eV": 3.58}}, {"line": "N 1s", "atom": "N2", "which_is": "N in C4H13N2Si, bonded to 2 C and Si, and to Ga of the surface", "atoms_like_it_with_itself": 1, "bond_lengths_ang": {"C": [1.49, 1.49], "Si": [1.89], "surface Ga": [2.06]}, "height_over_the_clean_face's_outermost_heavy_atom_ang": 1.8, "binding_energy_eV": {"r²SCAN": 404.58, "HSE06": 404.61, "PBEsol": 404.7}, "shifts": [{"from": "the substrate's own line", "eV": {"r²SCAN": 2.79, "HSE06": 2.82, "PBEsol": 2.62}, "initial-state_part_in_r²SCAN_eV": 1.79, "final-state_part_in_r²SCAN_eV": 1.0}, {"from": "free SiH(NMe2)3's N bonded to 2 C and Si", "eV": {"r²SCAN": 0.84, "HSE06": 0.82, "PBEsol": 0.79}, "initial-state_part_in_r²SCAN_eV": 2.54, "final-state_part_in_r²SCAN_eV": -1.7}], "in_r²SCAN": {"bader_charge_without_and_with_the_hole_e": [-1.44, -1.29], "species'_gain_of_bader_electrons_with_the_hole": 0.24, "correction_for_the_hole's_images_already_included_eV": 3.55}}, {"line": "C 1s", "atom": "C3", "which_is": "C in C4H13N2Si, bonded to 3 H and N", "atoms_like_it_with_itself": 2, "bond_lengths_ang": {"H": [1.09, 1.1, 1.1], "N": [1.45]}, "height_over_the_clean_face's_outermost_heavy_atom_ang": 2.8, "binding_energy_eV": {"r²SCAN": 290.71, "HSE06": 290.69, "PBEsol": 290.64}, "shifts": [{"from": "free SiH(NMe2)3's C bonded to 3 H and N", "eV": {"r²SCAN": -0.42, "HSE06": -0.45, "PBEsol": -0.47}, "initial-state_part_in_r²SCAN_eV": 0.89, "final-state_part_in_r²SCAN_eV": -1.31}], "in_r²SCAN": {"bader_charge_without_and_with_the_hole_e": [0.43, -0.73], "species'_gain_of_bader_electrons_with_the_hole": 0.15, "range_of_the_like_atoms'_initial-state_shifts_from_this_one_eV": [0.0, 0.07], "correction_for_the_hole's_images_already_included_eV": 3.74}}, {"line": "C 1s", "atom": "C4", "which_is": "C in C4H13N2Si, bonded to 3 H and N", "atoms_like_it_with_itself": 2, "bond_lengths_ang": {"H": [1.09, 1.09, 1.09], "N": [1.49]}, "height_over_the_clean_face's_outermost_heavy_atom_ang": 2.7, "binding_energy_eV": {"r²SCAN": 291.06, "HSE06": 291.05, "PBEsol": 290.98}, "shifts": [{"from": "free SiH(NMe2)3's C bonded to 3 H and N", "eV": {"r²SCAN": -0.07, "HSE06": -0.09, "PBEsol": -0.13}, "initial-state_part_in_r²SCAN_eV": 1.35, "final-state_part_in_r²SCAN_eV": -1.42}], "in_r²SCAN": {"bader_charge_without_and_with_the_hole_e": [0.29, -0.8], "species'_gain_of_bader_electrons_with_the_hole": 0.18, "range_of_the_like_atoms'_initial-state_shifts_from_this_one_eV": [0.0, 0.21], "correction_for_the_hole's_images_already_included_eV": 3.66}}, {"line": "N 1s", "atom": "N5", "which_is": "N in C2H6N, bonded to 2 C, and to Ga of the surface", "atoms_like_it_with_itself": 1, "bond_lengths_ang": {"C": [1.45, 1.45], "surface Ga": [1.88]}, "height_over_the_clean_face's_outermost_heavy_atom_ang": 1.9, "binding_energy_eV": {"r²SCAN": 402.6, "HSE06": 402.59, "PBEsol": 402.8}, "shifts": [{"from": "the substrate's own line", "eV": {"r²SCAN": 0.81, "HSE06": 0.8, "PBEsol": 0.72}, "initial-state_part_in_r²SCAN_eV": -0.25, "final-state_part_in_r²SCAN_eV": 1.06}, {"from": "free SiH(NMe2)3's N bonded to 2 C and Si", "eV": {"r²SCAN": -1.15, "HSE06": -1.2, "PBEsol": -1.11}, "initial-state_part_in_r²SCAN_eV": 0.49, "final-state_part_in_r²SCAN_eV": -1.64}], "in_r²SCAN": {"bader_charge_without_and_with_the_hole_e": [-1.27, -1.19], "species'_gain_of_bader_electrons_with_the_hole": 0.28, "correction_for_the_hole's_images_already_included_eV": 3.56}}, {"line": "N 1s", "atom": "N6", "which_is": "N in C4H13N2Si, bonded to 2 C and Si", "atoms_like_it_with_itself": 1, "bond_lengths_ang": {"C": [1.45, 1.45], "Si": [1.71]}, "height_over_the_clean_face's_outermost_heavy_atom_ang": 2.9, "binding_energy_eV": {"r²SCAN": 403.7, "HSE06": 403.68, "PBEsol": 403.82}, "shifts": [{"from": "the substrate's own line", "eV": {"r²SCAN": 1.91, "HSE06": 1.89, "PBEsol": 1.74}, "initial-state_part_in_r²SCAN_eV": 0.42, "final-state_part_in_r²SCAN_eV": 1.49}, {"from": "free SiH(NMe2)3's N bonded to 2 C and Si", "eV": {"r²SCAN": -0.05, "HSE06": -0.11, "PBEsol": -0.09}, "initial-state_part_in_r²SCAN_eV": 1.16, "final-state_part_in_r²SCAN_eV": -1.21}], "in_r²SCAN": {"bader_charge_without_and_with_the_hole_e": [-1.57, -1.34], "species'_gain_of_bader_electrons_with_the_hole": 0.18, "correction_for_the_hole's_images_already_included_eV": 3.77}}, {"line": "C 1s", "atom": "C7", "which_is": "C in C2H6N, bonded to 3 H and N", "atoms_like_it_with_itself": 2, "bond_lengths_ang": {"H": [1.1, 1.1, 1.1], "N": [1.45]}, "height_over_the_clean_face's_outermost_heavy_atom_ang": 2.4, "binding_energy_eV": {"r²SCAN": 290.14, "HSE06": 290.11, "PBEsol": 290.11}, "shifts": [{"from": "free SiH(NMe2)3's C bonded to 3 H and N", "eV": {"r²SCAN": -0.99, "HSE06": -1.03, "PBEsol": -1.01}, "initial-state_part_in_r²SCAN_eV": 0.5, "final-state_part_in_r²SCAN_eV": -1.49}], "in_r²SCAN": {"bader_charge_without_and_with_the_hole_e": [0.34, -0.77], "species'_gain_of_bader_electrons_with_the_hole": 0.18, "range_of_the_like_atoms'_initial-state_shifts_from_this_one_eV": [0.0, 0.12], "correction_for_the_hole's_images_already_included_eV": 3.63}}, {"line": "Ga 2p3/2", "atom": "Ga8", "which_is": "surface Ga bonded to 3 N, and to N of the species", "atoms_like_it_with_itself": 2, "bond_lengths_ang": {"N": [1.85, 1.94, 1.95], "species N": [2.06]}, "height_over_the_clean_face's_outermost_heavy_atom_ang": -0.1, "binding_energy_eV": {"r²SCAN": 1121.73, "HSE06": 1121.7, "PBEsol": 1121.63}, "shifts": [{"from": "the substrate's own line", "eV": {"r²SCAN": 0.17, "HSE06": 0.19, "PBEsol": 0.14}, "initial-state_part_in_r²SCAN_eV": 0.07, "final-state_part_in_r²SCAN_eV": 0.1}], "in_r²SCAN": {"bader_charge_without_and_with_the_hole_e": [1.61, 1.92], "range_of_the_like_atoms'_initial-state_shifts_from_this_one_eV": [0.0, 0.09], "correction_for_the_hole's_images_already_included_eV": 3.31}}, {"line": "N 1s", "atom": "N9", "which_is": "surface N bonded to 3 Ga, and to Si of the species", "atoms_like_it_with_itself": 1, "bond_lengths_ang": {"Ga": [1.97, 2.0, 2.02], "species Si": [1.75]}, "height_over_the_clean_face's_outermost_heavy_atom_ang": 0.1, "binding_energy_eV": {"r²SCAN": 402.32, "HSE06": 402.32, "PBEsol": 402.52}, "shifts": [{"from": "the substrate's own line", "eV": {"r²SCAN": 0.53, "HSE06": 0.53, "PBEsol": 0.44}, "initial-state_part_in_r²SCAN_eV": 0.23, "final-state_part_in_r²SCAN_eV": 0.3}], "in_r²SCAN": {"bader_charge_without_and_with_the_hole_e": [-1.88, -1.5], "correction_for_the_hole's_images_already_included_eV": 3.36}}], "agreement_of_the_functionals": {"shifts_whose_sign_they_agree_on": 10, "shifts_whose_sign_they_disagree_on": 0, "other_shifts_within_0.1_eV_of_zero_in_one_or_more": 2, "their_mean_span": "0.08 eV, or 10% of the shifts' mean size"}, "clean_face's_top_atoms'_binding_energies_in_r²SCAN_eV": ["N bonded to 3 Ga, 0.0 Å deep: 400.98", "Ga bonded to 3 N, 0.3 Å deep: 1122.21", "Ga bonded to 4 N, 0.8 Å deep: 1121.22", "N bonded to 4 Ga, 0.9 Å deep: 402.21"], "structure": {"about": "In Å, with z along the outward normal. The atoms with lines are numbered, and the rest of the species and the slab's nearest atoms follow.", "cell_ang": [[10.845, 0.0, 0.0], [-4.937, 9.095, 0.0], [0.0, 0.0, 25.0]], "atoms": ["Si1 0.00 0.00 0.00", "N2 -1.14 1.51 -0.03", "C3 2.17 1.57 1.02", "C4 -0.75 2.62 0.87", "N5 1.34 -2.55 0.12", "N6 1.26 0.44 1.07", "C7 2.70 -2.61 0.63", "Ga8 -1.36 2.41 -1.87", "N9 0.24 -0.41 -1.68", "H -0.86 -0.97 0.70", "C 0.53 -3.63 0.65", "H 2.69 -2.69 1.72", "H 3.23 -1.67 0.39", "H 3.29 -3.44 0.23", "H 0.55 -3.61 1.75", "H 0.86 -4.63 0.33", "H -0.52 -3.50 0.36", "C -2.49 1.06 0.41", "H -2.78 0.14 -0.11", "H -3.22 1.86 0.25", "H -2.47 0.82 1.48", "H -0.57 2.25 1.88", "H -1.55 3.36 0.88", "H 0.15 3.11 0.51", "C 1.33 -0.24 2.35", "H 2.12 2.07 0.06", "H 3.21 1.23 1.13", "H 1.95 2.28 1.83", "H 0.74 -1.15 2.34", "H 2.37 -0.51 2.59", "H 0.97 0.41 3.16", "N -2.22 4.04 -1.81", "Ga 1.18 -2.20 -1.72", "N -2.39 1.01 -2.75", "N 0.40 2.53 -2.69", "Ga 1.37 0.86 -2.69", "Ga -1.48 -0.69 -2.67", "N 3.04 1.02 -1.87", "Ga 6.68 0.99 -2.13", "Ga -1.68 -3.57 -2.08", "N -2.54 -1.99 -1.80", "Ga 3.89 -0.57 -2.10", "N 5.82 2.56 -1.82", "Ga -1.15 5.36 -2.61", "Ga 1.40 4.02 -2.10", "Ga -3.90 3.88 -2.62", "N 0.56 5.59 -1.82", "N 0.10 -3.49 -2.70", "Ga -2.70 1.63 -4.60", "N 2.84 -2.01 -2.70", "Ga 0.07 3.13 -4.57", "N 1.62 0.27 -4.54", "N -1.13 -1.23 -4.53", "Ga 4.14 2.35 -2.63", "N -2.70 -5.04 -2.70"]}, "run_times": ["the ground state of a slab in VASP, in PBEsol and then r²SCAN and then HSE06, with its answer to a field (125 atoms): 1,720 s on 16 vCPUs (AMD EPYC).", "a core hole of a slab in VASP, in PBEsol and then r²SCAN and then HSE06, 9 runs (125 atoms): 909 to 2,002 s each on 16 vCPUs (AMD EPYC, Intel Xeon)."]}